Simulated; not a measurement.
{"formula": "Ca4Sb2O", "space_group": "I4/mmm", "property": "spin–orbit splittings at the band edges", "method": {"name": "r²SCAN with spin–orbit coupling", "program": "dft", "known_error": "In our tests on 11 semiconductors with no atom heavier than tellurium, r²SCAN's split-off energies were typically 5% under the measured ones (in Carrier and Wei, arXiv:cond-mat/0403409), while its gaps are usually too narrow, and its spin splittings have had only one test against measurement (Sakano et al., arXiv:1205.3005)."}, "notes": ["The bands, and so the gap, were made self-consistent with spin–orbit coupling, with no atom moved.", "The crystal has an inversion, which with time reversal keeps every level twofold, so no band's spins are split.", "Coordinates of k are in the reciprocal axes of the conventional cell.", "The remaining notes are on the crystal's structure and ground state.", "The gap in r²SCAN+rVV10 is typically 20 to 30% too narrow, by our tests.", "With spin–orbit coupling a gap in r²SCAN+rVV10 is usually too narrow, so it needn't be nearer the real one than the gap without."], "values": {"r²SCAN_gap_without_the_coupling_eV": 1.25, "r²SCAN_gap_with_the_coupling_eV": 1.07, "valence_top_at": "Γ", "conduction_bottom_at": "zone-boundary point k = (0, 0, 1)", "valence_split_off_energy_eV": 0.56, "valence_spin_splitting_meV": 0, "valence_spin_splitting_coefficient_α_eV_Å": 0, "conduction_spin_splitting_meV": 0, "conduction_spin_splitting_coefficient_α_eV_Å": 0}, "structure": {"cell": {"a": 4.667, "c": 16.214}, "sites": [["Ca", "4c", 0, 0.5, 0], ["Ca", "4e", 0, 0, 0.1651], ["Sb", "4e", 0, 0, 0.3607], ["O", "2a", 0, 0, 0]], "relaxed_in": "r²SCAN+rVV10", "starting_structure": "a calculated one from the Open Quantum Materials Database"}, "ground_state": {"method": "r²SCAN+rVV10", "program": "dft", "energy_above_hull_meV_per_atom": 0, "magnetic_order": "none"}, "notes_on_the_results": {"notes": ["Without the coupling, the valence edge at Γ has three levels within 23 meV. With it, the second pair of levels there lies 13 meV lower than the first, and the third 567 meV lower. That fits one threefold level which the crystal field has split, with a split-off energy of 560 meV, though the levels' orbitals weren't examined.", "Without the coupling, the conduction edge isn't a threefold level that lies clear of the other bands, so it gets no split-off energy.", "The remaining notes are on the crystal's structure and ground state.", "The crystal's relaxation began in space group I4mm with 7 atoms in the primitive cell, and ended within 0.03 Å of the higher symmetry of space group I4/mmm."]}, "run_times": {"this_property": ["r²SCAN single point, 2 runs (7 atoms): 9 s (75 k-points) and 9 s (243 k-points) on 4 vCPUs (AMD EPYC).", "r²SCAN single point with band energies, 5 runs (7 atoms, 75 k-points): from 6 s (bands at 5 k-points) to 15 s (bands at 55 k-points) on 4 vCPUs (AMD EPYC), summing to 46 s.", "r²SCAN+SOC single point with band energies (7 atoms, 75 k-points, with a search for the band edges over many further k-points): 9 s on 16 vCPUs (AMD EPYC).", "Together these used 6.7 vCPU-minutes."]}}